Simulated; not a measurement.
{"formula": "Ni3MoTe4", "space_group": "P-43m", "property": "magnetic ground state among collinear orders", "method": {"name": "r²SCAN", "program": "dft", "known_error": "On metals of V to Ni other than oxides and halides in our tests, it told rightly whether a magnet has a net moment or is an antiferromagnet in 82 of 96, made strong magnets' net moments 14% too large on average, and gave moments to 13 of 22 that have no magnetic order. Its competing phases and elements may have used any of our builds. Put on one zero, their energies agreed within 0.13 meV per atom in nine of ten, but about one magnetic run in fifty ended in another state."}, "notes": ["The moments are spins alone, and a site's is that within a sphere whose radius is about 0.4 of its atom's shortest bond.", "The values with spin–orbit coupling rest on a further run, with no atom moved and the spins started along c. All the others leave it out.", "Moments that are too large can reverse the polarisation's sign, as they do in iron.", "In our tests r²SCAN made most magnetic metals' net moments too large, a few by over half. A weak moment can be several times too large, and even a large one may not be real."], "caution": "Some of these results are doubtful; see the notes after them.", "structure": {"cell": {"a": 5.742}, "sites": [["Ni", "3c", 0, 0.5, 0.5], ["Mo", "1b", 0.5, 0.5, 0.5], ["Te", "4e", 0.2405, 0.2405, 0.2405]], "relaxed_in": "r²SCAN", "starting_structure": "a calculated one, made by putting other elements into a structure from the Materials Project or the Crystallography Open Database and relaxing it with the learned potential PET-OMat"}, "values": {"magnetic_order": "ferromagnetic", "kind_of_order_is_decided_in_this_method": true, "net_moment_μB_per_formula_unit": 1.65, "magnetisation_T": 0.1, "site_moments_μB": {"Ni": 0.37, "Mo": 0.14, "Te": 0.03}, "spin_polarisation_at_fermi_level_percent": -66, "with_spin_orbit": {"sizes_of_spin_moments_μB": {"Ni": 0.38}, "net_spin_moment_μB_per_formula_unit": 1.67}, "without_it_on_the_same_k_points": {"sizes_of_spin_moments_μB": {"Ni": 0.37}, "net_spin_moment_μB_per_formula_unit": 1.65}, "list_of_orders": [{"order": "parallel spins", "energy_meV_per_magnetic_atom": 0}, {"order": "spins opposed in 1/4 of the Ni–Ni pairs at 4.06 Å, half at 5.74 Å and half at 7.03 Å", "energy_meV_per_magnetic_atom": 14.4}, {"order": "spins opposed in none of the Ni–Ni pairs at 4.06 Å, 1/3 at 5.74 Å and all at 7.03 Å (0.4 μB on only 2/3 of the Ni)", "energy_meV_per_magnetic_atom": 17.9}, {"order": "spins opposed in 1/3 of the Ni–Ni pairs at 5.74 Å (0.3 μB on only 1/3 of the Ni)", "energy_meV_per_magnetic_atom": 23}]}, "ground_state": {"method": "r²SCAN", "program": "dft", "energy_above_hull_meV_per_atom": 42}, "notes_on_the_results": {"notes": ["By their coarse meshes of k-points, the list's energies can be several meV off.", "The polarisation is averaged over about 0.1 eV, and is negative since it favours the minority spin.", "DFT often gives a metal weak moments that the real one lacks, so this one's may not be real.", "This is the lowest state found from seven collinear starts. The list's distances and energies, per Ni, are from rougher runs with fewer k-points, on the structure relaxed from parallel spins. With the two compared states relaxed and with the full k-points, the best other state of short period (spins opposed in none of the pairs at 4.06 Å, 1/3 at 5.74 Å and all at 7.03 Å) lies 16.7 meV per Ni higher. An order that turns over less often, as with two layers up and two down, or unevenly, as with one spin in four, lies closer to parallel spins, at +14.1 meV per Ni with the full k-points, but isn't counted as the best other state. The list leaves out the state without moments, which lies at +25."]}}